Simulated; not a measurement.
{"formula": "MgMnGa2", "space_group": "P4/mmm", "property": "optical response and colour of a metal", "method": {"name": "r²SCAN", "program": "dft", "known_error": "In our tests on 21 metals, its reflectance near 633 nm missed the measured one by 4 percentage points in the median, but by 19 to 28 in copper, TiN and AuAl₂, and in an earlier test by 38 in VN."}, "notes": ["The spectrum is that of independent particles, without local fields or spin–orbit coupling. The free electrons' damping isn't calculated, but taken as 0.1 eV. The transitions between bands are smeared by 0.1 eV, and their lifetimes, which would smooth peaks and dips, are left out.", "A reflectance is a flat surface's at normal incidence, and the colour is that of its mirror reflection in daylight. They and ε are means over polarisations. The film is free-standing and has that mean ε, and the sunlight is AM1.5G. The sphere is far smaller than the wavelength, and a value for a range is a mean over photon energy.", "These are the figures of the magnetic order that is given, and can change much with that order. The plasma energy and colour can be far off if the moments are false.", "The lowest plasmon is taken as the first energy at which ε₁ rises through zero with an ε₂ under 2, or under 5 if that zero is sharp. The strongest peak of energy loss can lie far higher. Over 8 eV ε₁ often grazes zero, so the plasmon can be many eV wide, and another zero could have counted. Its energy hasn't been tested against measurement.", "The remaining notes are on the crystal's structure and ground state.", "r²SCAN can give a metal moments that are too large, or that the real one lacks, and can choose the wrong order."], "values": {"unscreened_plasma_energy_of_free_electrons_eV": 5.51, "least_unscreened_plasma_energy_over_polarisations_eV": 5.37, "polarisation_of_plasmon_and_onset": "none, as they are those of the mean ε", "lowest_plasmon_eV": 14.41, "interband_onset_eV": null, "reflectance_percent": {"450 nm": 66, "550 nm": 67, "633 nm": 67, "650 nm": 67}, "permittivity_at_633_nm": {"ε1": -8.6, "ε2": 32}, "interband_ε2": {"0.5 eV": 63, "0.75 eV": 49, "1 eV": 55, "1.25 eV": 45, "1.5 eV": 38, "2 eV": 31, "3 eV": 14, "5 eV": 6.0}, "plasmonic_quality_−ε1/ε2_at_633_nm": 0.27, "colour_CIELAB": {"L*": 85, "a*": -1, "b*": 0, "C*": 1}, "sunlight_absorbed_by_an_opaque_piece_percent": 32, "daylight_through_a_10_nm_film_percent": 14, "width_of_hyperbolic_range_eV": 0.0, "absorption_of_a_small_sphere_in_water_um2_per_um3": {"400 to 700 nm": 11, "700 to 1350 nm": 3.3}, "mean_interband_ε2_from_800_to_2500_nm": 49}, "structure": {"cell": {"a": 4.087, "c": 3.878}, "sites": [["Mg", "1a", 0, 0, 0], ["Mn", "1c", 0.5, 0.5, 0], ["Ga", "2e", 0, 0.5, 0.5]], "relaxed_in": "r²SCAN", "starting_structure": "a calculated one from the Alexandria database"}, "ground_state": {"method": "r²SCAN", "program": "dft", "energy_above_hull_meV_per_atom": 51, "magnetic_order": "antiferromagnetic"}, "notes_on_the_results": {"notes": ["The free electrons' plasma energy is 5.51 eV (5.4 across c and 5.8 along c). With the transitions between bands, the lowest plasmon lies at 14.41 eV, where the mean ε₁ rises through zero and ε₂, with the free electrons' part, is 0.25.", "The mean ε₂ of the transitions between bands is already over 1 at 0.3 eV, the lowest energy that is looked at, so no onset is given. A clear window, in which it stays under 1 just above the plasmon, is looked for only where the plasmon lies under 5 eV.", "At 633 nm, depending on the polarisation, it reflects 65% across c and 71% along c, a contrast of 6 points.", "The absorption of a small sphere of it in water has no strong, clear peak between 0.5 and 5 eV, but rises to 67 μm² per μm³ by 5 eV. The sphere's plasmon needs ε₁ near −3.5 and a small ε₂."]}, "run_times": {"this_property": ["r²SCAN single point with independent-particle optics (8 atoms, 9×9×9 k-mesh, 104 bands, k·p interpolation between the k-points, spin-polarised): 4.9 min on 4 vCPUs (Intel Xeon)."]}}